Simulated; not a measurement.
{"formula": "BaSrSi", "space_group": "P4/nmm", "property": "spin–orbit splittings at the band edges", "method": {"name": "r²SCAN with spin–orbit coupling", "program": "dft", "known_error": "In our tests on 11 semiconductors with no atom heavier than tellurium, r²SCAN's split-off energies were typically 5% under the measured ones (in Carrier and Wei, arXiv:cond-mat/0403409), while its gaps are usually too narrow, and its spin splittings have had only one test against measurement (Sakano et al., arXiv:1205.3005)."}, "notes": ["The bands, and so the gap, were made self-consistent with spin–orbit coupling, with no atom moved.", "The crystal has an inversion, which with time reversal keeps every level twofold, so no band's spins are split."], "caution": "The crystal's structure or ground state is in some doubt; see the notes after the results.", "values": {"r²SCAN_gap_without_the_coupling_eV": 0.08, "r²SCAN_gap_with_the_coupling_eV": 0.07, "valence_top_at": "Γ", "conduction_bottom_at": "Γ", "valence_spin_splitting_meV": 0, "valence_spin_splitting_coefficient_α_eV_Å": 0, "conduction_spin_splitting_meV": 0, "conduction_spin_splitting_coefficient_α_eV_Å": 0}, "structure": {"origin_choice": 2, "cell": {"a": 5.252, "c": 8.106}, "sites": [["Ba", "2c", 0.25, 0.25, 0.373], ["Sr", "2a", 0.75, 0.25, 0], ["Si", "2c", 0.25, 0.25, 0.7717]], "relaxed_in": "r²SCAN", "starting_structure": "a calculated one from the Alexandria database"}, "ground_state": {"method": "r²SCAN", "program": "dft", "energy_above_hull_meV_per_atom": 37, "magnetic_order": "none"}, "notes_on_the_results": {"notes": ["Without the coupling, neither edge is a threefold level that lies clear of the other bands, so no split-off energy is given.", "The remaining notes are on the crystal's structure and ground state.", "The crystal lies 37 meV per atom above another structure of this formula, one built by analogy with a form of BaCaSi, in space group Pnma.", "In r²SCAN, a gap as narrow as this crystal's is often half the real one, or less."]}, "run_times": {"this_property": ["r²SCAN+SOC single point with band energies (6 atoms, 128 k-points, with a search for the band edges over many further k-points): 10 s on 16 vCPUs (AMD EPYC)."]}}